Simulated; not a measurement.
{"formula": "K3CaNi2F9", "space_group": "P-3m1", "property": "refractive index and optical absorption", "method": {"name": "r²SCAN+U by independent particles, moved to HSE06's gap, without excitons, local fields, phonons or spin–orbit coupling", "program": "dft", "known_error": "We have no test on magnets, and in our tests on 54 other crystals with direct gaps over 1.2 eV, it missed the refractive index measured below the gap by 3% on average."}, "notes": ["In a magnet one shift for all transitions is crude, and those within an ion's own shell, which colour many such crystals, are missing.", "The onsets share the error of HSE06's gap. In our tests on 44 magnetic insulators of 3d metals, HSE06 missed the measured gap, mostly an edge of absorption, by 0.7 eV on average, and was usually too wide.", "The remaining notes are on the crystal's structure and ground state.", "In our tests on five chlorides and bromides, the gap in r²SCAN with a U was up to 1.5 eV too narrow. We have tested no fluoride, whose gap may be several eV too narrow.", "r²SCAN+U can choose the wrong magnetic order, or give one to a crystal that really has none."], "values": {"refractive_index_at_long_wavelengths": 1.47, "electronic_permittivity": 2.17, "refractive_index_at_589_nm": 1.48, "birefringence_at_long_wavelengths": 0.001, "birefringence_at_589_nm": 0.001, "abbe_number": 82, "onset_of_direct_absorption_at_1_per_μm_eV": 6.86, "onset_above_band_gap_eV": 0.32, "onset_of_direct_absorption_at_10_per_μm_eV": 6.91, "direct_absorption_at_589_nm_per_μm": 0, "efficiency_of_an_ideal_solar_cell_0.5_μm_thick_by_direct_absorption_percent": 0.0}, "structure": {"cell": {"a": 5.836, "c": 7.224}, "sites": [["K", "1a", 0, 0, 0], ["K", "2d", "1/3", "2/3", 0.3167], ["Ca", "1b", 0, 0, 0.5], ["Ni", "2d", "1/3", "2/3", 0.8423], ["F", "3e", 0.5, 0, 0], ["F", "6i", 0.1741, 0.8259, 0.6817]], "relaxed_in": "r²SCAN+U (U = 2.4 eV on Ni)", "starting_structure": "a calculated one from the Alexandria database"}, "ground_state": {"method": "r²SCAN+U", "program": "dft", "energy_above_hull_meV_per_atom": 18, "magnetic_order": "antiferromagnetic"}, "notes_on_the_results": {"notes": ["Every transition is moved up by 1.09 eV, which makes the least direct gap 6.56 eV, as in HSE06. That is also its band gap, to within 0.02 eV.", "The transition across r²SCAN+U's least direct gap, at L, is forbidden or nearly so: its Kane energy 2|p|²/m is under 0.01 eV. No transition at that point up to 3.0 eV higher has a mean Kane energy of 1 eV.", "Direct absorption that is under 1 per μm, but can still matter in a thick piece, begins at the least direct gap of 6.56 eV.", "The polarisations' onsets lie close together: their spread, from where one reaches 1 per μm to where all do, is 0.04 eV.", "Up to 14 eV, the mean ε₂, smoothed by 0.1 eV, has 5 peaks, of which the lowest in energy and the most prominent are 1.3 at 7.0 eV, 0.71 at 8.5 eV, 1.5 at 10.0 eV and 2.2 at 12.9 eV."]}, "run_times": {"this_property": ["HSE06 single point with band energies (15 atoms, 36 k-points, bands at 4 k-points, spin-polarised): 97 s on 16 vCPUs (Intel Xeon).", "r²SCAN+U single point with independent-particle optics (15 atoms, 240 k-points, 129 bands, k·p interpolation between the k-points, spin-polarised): 23 s on 16 vCPUs (AMD EPYC).", "r²SCAN+U single point with independent-particle optics (15 atoms, 240 k-points, 1 k-point for the optics, 44 empty bands, spin-polarised): 50 s on 16 vCPUs (Intel Xeon).", "Together these used 45 vCPU-minutes."]}}